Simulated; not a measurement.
{"formula": "HfSe1.852O0.148", "space_group": "P-3m1", "property": "random alloy", "of": {"alloy": "Hf(Se1-xOx)2", "x": 0.074}, "method": {"name": "r²SCAN+rVV10 on a special quasirandom cell of 81 atoms, at 0 K and without the entropy of mixing; the gap is HSE06's without spin–orbit coupling, self-consistent on one k-point, plus what a dense mesh adds in the end members, and with degenerate band edges averaged", "program": "The DFT code, and icet 4.0 for the arrangement", "known_error": "In our tests on 150 semiconductors to which it gave 1 to 4 eV, HSE06 missed the measured gap by 0.3 eV on average, and was up to about 1 eV too narrow in ionic ones."}, "notes": ["The cell holds only 4 O atoms, so it is a rough stand-in for a random alloy.", "The distances are means over each shared site's 3 nearest atoms in the structure that is given, and leave out any bond that the cell has formed since.", "The formation energy is relative to hcp Hf, trigonal Se and O₂ molecules."], "caution": "Some of these results are doubtful; see the notes after them.", "structure": {"cell": {"a": 3.703, "c": 6.262}, "sites": [["Hf", "1a", 0, 0, 0], [{"Se": 0.926, "O": 0.074}, "2d", "1/3", "2/3", 0.2414]], "relaxed_in": "r²SCAN+rVV10", "starting_structure": "one between the relaxed HfSe2 and HfO2, both begun in the structure of HfSe2, which is a calculated one from the Materials Project"}, "values": {"band_gap_eV": 1.31, "band_gap_with_spin_orbit_eV": 1.16, "gap_type": "indirect", "valence_top_at": "Γ", "conduction_bottom_at": "L", "least_direct_gap_at_the_points_calculated_eV": 2.41, "gaps_to_the_conduction_edge_at_other_points_eV": {"M": 1.43}, "bowing_at_this_x_eV": null, "end_members_gaps_in_this_structure_eV": {"HfSe2": 1.16, "HfO2": 6.13}, "mixing_energy_meV_per_atom": 15.6, "interaction_parameter_eV_per_shared_site": 0.34, "formation_energy_eV_per_atom": -1.678, "density_g_per_cm3": 7.3, "volume_Å3_per_atom": 24.79, "volume_above_vegards_law_percent": 2.4, "mean_lengths_of_the_given_structures_bonds_Å": {"Hf–Se": 2.67, "Hf–O": 2.11}}, "ground_state": {"method": "r²SCAN+rVV10", "program": "dft", "energy_above_hull_meV_per_atom": 39}, "notes_on_the_results": {"notes": ["The cell didn't keep the structure that is given, since its atoms moved up to 0.9 Å from their sites, so its values are those of a distorted form.", "The gap with spin–orbit coupling is HSE06's, less the 0.15 eV that the coupling takes from r²SCAN+rVV10's gap in this cell.", "The bowing has no value, since the cell left the end members' symmetry. Taken as they stand, the gaps would give 3.79 eV.", "That figure is of the gap from Γ to L, which is 1.16 eV in HfSe2 and 6.77 in HfO2.", "Among measured and predicted phases the hull is of HfSe2 (P-3m1) and HfO2 (P2_1/c), and lies 23 meV per atom below the end members in this structure, from which the mixing energy is taken.", "The structure is the supercell's average, in HfSe2's symmetry, and the atoms lie up to 0.93 Å from its sites. A learned potential took the relaxation's first steps, and DFT finished it."]}, "run_times": {"this_property": ["r²SCAN+rVV10 single point, 4 runs (3 atoms): from 4 s (196 k-points) to 7 s (216 k-points) on 4 vCPUs, summing to 21 s.", "r²SCAN+rVV10 relaxation, 2 runs (3 atoms): 11 s (288 k-points, 7 steps) and 17 s (600 k-points, 3 steps) on 4 vCPUs (Intel Xeon).", "r²SCAN+rVV10 single point with band energies, 3 runs (3 atoms, 320 k-points): from 6 s (bands at 30 k-points) to 12 s (bands at 207 k-points) on 4 vCPUs, summing to 26 s.", "r²SCAN+rVV10+SOC single point with band energies (3 atoms, 196 k-points, bands at 10 k-points): 5 s on 4 vCPUs (AMD EPYC).", "r²SCAN+rVV10+SOC single point with band energies (3 atoms, 196 k-points, with a search for the band edges over many further k-points): 3 s on 16 vCPUs (AMD EPYC).", "The learned potential PET-MAD, first guess at the structure, which DFT may not use (3 atoms): 14 s on 4 vCPUs (AMD EPYC).", "r²SCAN+rVV10 single point, 3 runs (3 atoms): from 3 s (240 k-points, spin-polarised) to 5 s (320 k-points, spin-polarised) on 4 vCPUs (AMD EPYC), summing to 11 s.", "r²SCAN+rVV10 relaxation, 4 runs (3 atoms): from 4 s (144 k-points, 4 steps) to 5 s (240 k-points, 8 steps) on 4 vCPUs (AMD EPYC), summing to 18 s.", "r²SCAN+rVV10 relaxation (81 atoms, 2×2×2 k-mesh, 6 steps): 7.7 min on 16 vCPUs (Intel Xeon).", "r²SCAN+rVV10 single point with band energies, 5 runs (3 atoms): from 2 s (240 k-points, bands at 68 k-points) to 4 s (240 k-points, bands at 194 k-points) on 4 vCPUs (AMD EPYC), summing to 14 s.", "r²SCAN+rVV10 single point with band energies (81 atoms, 1 k-point, bands at 10 k-points): 43 s on 16 vCPUs (AMD EPYC).", "The learned potential PET-MAD, relaxations of the shaken end members, with the choice of their supercell (81 atoms): 31 s on 4 vCPUs (Intel Xeon).", "HSE06 single point with band energies, 4 runs (3 atoms, bands at 7 k-points): from 6 s to 15 s (both of those: 27 k-points) on 16 vCPUs, summing to 42 s.", "icet and the learned potential PET-MAD, search for a special quasirandom structure, and its relaxation to start DFT from (81 atoms): 43 s on 4 vCPUs (Intel Xeon).", "r²SCAN+rVV10+SOC single point with band energies, 2 runs (3 atoms, 27 k-points, bands at 7 k-points): 4 to 5 s each on 4 vCPUs (AMD EPYC).", "r²SCAN+rVV10+SOC single point with band energies (81 atoms, 1 k-point, bands at 2 k-points): 3.3 min on 16 vCPUs (Intel Xeon).", "HSE06 single point with unfolded bands (81 atoms, 1 k-point, bands at 4 k-points): 45 min on 32 vCPUs (AMD EPYC).", "Together these used 27 vCPU-hours.", "Of these, the runs added for a random alloy's supercell (methods run: r²SCAN+rVV10, a learned potential, HSE06, r²SCAN+rVV10+SOC) used 27 vCPU-hours.", "A calculation may also rest on runs that weren't added for it.", "Its runs, timed or not, include those on its pure end members."]}}